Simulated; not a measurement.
{"formula": "Sb4AsTe7", "space_group": "P-3m1", "property": "Mössbauer parameters", "of": {"nucleus": "121Sb"}, "method": {"name": "r²SCAN+rVV10", "program": "dft", "known_error": "In our tests its isomer shifts missed 16 measured ones by 0.5 mm/s on average, and its quadrupole couplings missed 83 measured ones of various elements, three of them Sb's, by 10% in the median."}, "notes": ["The parameters are for atoms at rest. Velocities are for the γ ray of 37.13 keV. The coupling is eQVzz, for the ground level's tabulated quadrupole moment Q of −543 mb (Stone, IAEA, INDC(NDS)-0833, 2021). A site's number counts its element's sites in the structure's order.", "The isomer shift is against InSb, from the density at the nucleus by a straight line that is fitted to the measured shifts of 16 sites. In our tests that line put InSb itself at +0.47 mm/s, and not at zero. How well it ranks similar crystals hasn't been tested.", "Spin–orbit coupling is left out, which can move the gradients at and beside Sb and Te. In our tests it moved some heavy elements' by next to nothing, and Bi's in Bi₂Se₃ by over half."], "caution": "Some of these results are doubtful; see the notes after them.", "structure": {"cell": {"a": 4.329, "c": 23.265}, "sites": [["Sb", "2d", "1/3", "2/3", 0.1508], ["Sb", "2d", "1/3", "2/3", 0.4162], ["As", "1a", 0, 0, 0], ["Te", "1b", 0, 0, 0.5], ["Te", "2c", 0, 0, 0.2215], ["Te", "2d", "1/3", "2/3", 0.6561], ["Te", "2d", "1/3", "2/3", 0.9322]], "relaxed_in": "r²SCAN+rVV10", "starting_structure": "a calculated one from the Alexandria database"}, "values": {"sites": {"Sb1": {"isomer_shift_mm_per_s": -5.29, "quadrupole_coupling_mm_per_s": null}, "Sb2": {"isomer_shift_mm_per_s": -6.08, "quadrupole_coupling_mm_per_s": -0.07}}, "mean_isomer_shift_mm_per_s": -5.68}, "ground_state": {"method": "r²SCAN+rVV10", "program": "dft", "energy_above_hull_meV_per_atom": 47, "magnetic_order": "none"}, "notes_on_the_results": {"notes": ["At Sb1 the calculation gives a quadrupole coupling eQVzz of −0.03 mm/s, from Vzz = +0.073 along c and η = 0 (a coarser mesh of k-points changes it by 0.09 mm/s), with Vzz in 10²¹ V/m². The mesh changes the quadrupole coupling by more than its size, so it isn't given as a value.", "At Sb2, a coarser mesh of k-points changes the quadrupole coupling by 0.03 mm/s.", "So its gradient, in 10²¹ V/m², isn't given as a value: Vzz = +0.157 along c and η = 0.", "By Löwdin's projections, Sb1's valence shell holds 1.90 s and 2.86 p electrons, of which the p orbital along the axis of Vzz holds 0.95 electrons, and the two across it 0.95 each on average; Sb2's valence shell holds 1.93 s and 2.77 p electrons, of which the p orbital along the axis of Vzz holds 0.92 electrons, and the two across it 0.93 each on average. These counts move charge from anions to cations, so they compare only between sites with like neighbours, and to about 0.03 electron. In our tests an imbalance of under 0.2 electron followed the gradient poorly. In a few test crystals an s electron was worth about −19 mm/s of shift, and a p electron +1."]}, "run_times": {"this_property": ["r²SCAN+rVV10 single point with electric field gradients, 2 runs (12 atoms): 15 s (288 k-points) and 23 s (576 k-points) on 16 vCPUs (AMD EPYC).", "r²SCAN+rVV10 single point (12 atoms, 288 k-points): 24 s on 16 vCPUs (AMD EPYC).", "Together these used 17 vCPU-minutes."]}}